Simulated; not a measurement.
{"formula": "Ba2Cu2ThS5", "space_group": "C2/m", "property": "Seebeck coefficient against doping and temperature", "of": {"carriers": "holes"}, "method": {"name": "Boltzmann equation at a constant relaxation time, on HSE06's bands with spin–orbit coupling, as our own script fitted them to its levels and r²SCAN's", "program": "The DFT code and BoltzTraP2 26.3.1", "known_error": "In our only tests with gaps over 1 eV in r²SCAN, on three oxides and TiCoSb, whose gaps reach 2.2 eV, it fell short of all 14 measured coefficients, typically by a third."}, "notes": ["BoltzTraP2 interpolated the bands from 173 k-points that symmetry leaves distinct, and misses further points near the edges by about 1 meV.", "Each mass is that of one parabolic band with as many holes and the same conductivity or Seebeck coefficient.", "The values without an axis are for grains of all orientations side by side. In so low a symmetry the axes are the conductivity's principal ones, which are found anew at each doping and temperature.", "While one sign of carrier conducts, the coefficient depends on how the relaxation time changes with energy, and not on its length. The second set of values has scattering in proportion to the density of states, which in doped crystals missed measurements by more, nearly always falling short, and sometimes had the wrong sign.", "The highest power factor is sought among the dopings of 10¹⁷ to 10²¹ per cm³ that give the coefficient the carriers' own sign, and leave the Fermi level within 0.5 eV of the gap.", "Doping only moves the Fermi level in the static crystal's bands, which is crude at 10²¹ per cm³. Phonon drag and polarons are left out, and whether the crystal can be so doped or so heated isn't calculated.", "The remaining notes are on the crystal's structure and ground state.", "r²SCAN puts Cu's and Ag's filled d levels too high, so such a compound's gap is typically 0.6 to 1.1 eV too narrow, and can close."], "caution": "Some of these results are doubtful; see the notes after them.", "values": {"net_doping_per_cm3": [1e+18, 1e+19, 1e+20, 1e+21], "seebeck_coefficient_microvolt_per_K": {"300 K": [596, 400, 219, 79], "600 K": [701, 503, 308, 127], "900 K": [746, 548, 350, 159]}, "seebeck_coefficient_with_scattering_by_density_of_states_microvolt_per_K": {"300 K": [487, 294, 130, 48], "600 K": [620, 423, 235, 93], "900 K": [688, 491, 296, 126]}, "seebeck_coefficient_by_axis_microvolt_per_K": {"best conducting": {"300 K": [602, 407, 229, 90], "600 K": [715, 517, 322, 140], "900 K": [758, 560, 362, 168]}, "second": {"300 K": [591, 395, 211, 66], "600 K": [684, 486, 290, 106], "900 K": [724, 526, 328, 135]}, "third": {"300 K": [580, 383, 198, 55], "600 K": [673, 475, 280, 104], "900 K": [732, 534, 337, 159]}}, "conductivity_over_relaxation_time_1e18_per_ohm_m_s": {"300 K": [0.02, 0.2, 1.9, 16], "600 K": [0.016, 0.16, 1.6, 14], "900 K": [0.014, 0.14, 1.4, 12]}, "conductivity_over_relaxation_time_by_axis_1e18_per_ohm_m_s": {"best conducting": {"300 K": [0.032, 0.31, 3.1, 28], "600 K": [0.029, 0.29, 2.8, 27], "900 K": [0.026, 0.26, 2.6, 24]}, "second": {"300 K": [0.02, 0.2, 1.9, 14], "600 K": [0.015, 0.15, 1.5, 12], "900 K": [0.012, 0.12, 1.2, 9.5]}, "third": {"300 K": [0.0081, 0.081, 0.75, 4.7], "600 K": [0.0055, 0.055, 0.53, 3.8], "900 K": [0.0043, 0.043, 0.41, 3.4]}}, "undoped_seebeck_coefficient_microvolt_per_K": {"900 K": -488}, "undoped_seebeck_coefficient_with_scattering_by_density_of_states_microvolt_per_K": {"900 K": -928}, "undoped_seebeck_coefficient_by_axis_microvolt_per_K": {"best conducting": {"900 K": -401}, "second": {"900 K": -578}, "third": {"900 K": -620}}, "undoped_conductivity_over_relaxation_time_1e18_per_ohm_m_s": {"900 K": 0.00016}, "undoped_conductivity_over_relaxation_time_by_axis_1e18_per_ohm_m_s": {"best conducting": {"900 K": 0.00025}, "second": {"900 K": 0.00016}, "third": {"900 K": 6.2e-05}}, "undoped_carriers_of_each_sign_per_cm3": {"900 K": 2900000000000000.0}, "fermi_level_below_the_valence_band_top_eV": {"300 K": [-0.1, -0.04, 0.02, 0.14], "600 K": [-0.28, -0.16, -0.04, 0.12], "900 K": [-0.48, -0.31, -0.12, 0.09]}, "conductivity_mass_in_electron_masses": {"300 K": [1.4, 1.4, 1.5, 1.8], "600 K": [1.7, 1.7, 1.7, 2.0], "900 K": [2.0, 2.0, 2.0, 2.3]}, "seebeck_mass_in_electron_masses": {"300 K": [2.2, 2.2, 2.4, 2.8], "600 K": [2.5, 2.5, 2.5, 2.4], "900 K": [2.4, 2.4, 2.4, 2.2]}, "highest_power_factor_over_relaxation_time_1e10_W_per_m_K2_s": {"300 K": 12, "600 K": 24, "900 K": 32}, "doping_at_that_power_factor_per_cm3": {"300 K": 4e+20, "600 K": 6e+20, "900 K": 8e+20}, "seebeck_coefficient_at_that_power_factor_microvolt_per_K": {"300 K": 126, "600 K": 167, "900 K": 178}, "gap_of_these_bands_eV": 1.72}, "structure": {"cell": {"a": 13.657, "b": 4.128, "c": 9.44, "beta": 115.47}, "sites": [["Ba", "4i", 0.1759, 0, 0.6901], ["Cu", "4i", 0.4471, 0, 0.7014], ["Th", "2a", 0, 0, 0], ["S", "2d", 0, 0.5, 0.5], ["S", "4i", 0.1453, 0, 0.3127], ["S", "4i", 0.3867, 0, 0.0694]], "relaxed_in": "r²SCAN", "starting_structure": "a measured one from the Crystallography Open Database"}, "ground_state": {"method": "r²SCAN", "program": "dft", "energy_above_hull_meV_per_atom": 0, "magnetic_order": "none"}, "notes_on_the_results": {"notes": ["The bands are r²SCAN's, corrected by a fit to HSE06's own levels at 53 k-points. Near the edges the fit misses a point that is left out of it by about 6 meV, on average.", "The bands have a gap of 1.72 eV, against a gap of 1.09 eV in r²SCAN with spin–orbit coupling. HSE06 places f bands only roughly, so these results would be unreliable if the narrow f bands of Th lay near a band edge, which this calculation doesn't tell.", "Within 0.3 eV of their top, the valence bands have maxima at Γ (one valley), at Γ (one valley, 0.03 eV lower) and at the zone-boundary point k = (1, 0, 0) (one valley, 0.10 eV lower). Here k is in the reciprocal axes of the conventional cell. Valleys with a barrier of under 15 meV between them count as one.", "The undoped values hang on the gap, and the coefficient above all on the assumption that electrons and holes have the same relaxation time. At 900 K they hold only for a perfect crystal, since a real one's defects can outnumber so few carriers. At 900 K the coefficient can be tens of μV/K off, since the sums count no state over 18 kT from the Fermi level. At 300 and 600 K the gap is too wide for the sums to give them."]}, "run_times": {"this_property": ["r²SCAN+SOC single point with band energies, 6 runs (10 atoms, 48 k-points): from 13 s (bands at 11 k-points) to 49 s (bands at 124 k-points) on 16 vCPUs (Intel Xeon), summing to 2.3 min.", "Gaussian-process model of a hybrid's correction to the bands, 4 runs: 1 s each on 4 vCPUs, summing to 4 s.", "HSE06+SOC single point with band energies, 3 runs (10 atoms, 24 k-points, light settings): from 73 s (bands at 18 k-points) to 2.8 min (bands at 12 k-points) on 16 vCPUs, summing to 5.4 min.", "BoltzTraP2, band interpolation and Boltzmann transport (10 atoms, 7 bands, 173 irreducible k-points): 4 s on 4 vCPUs (AMD EPYC).", "BoltzTraP2, band interpolation and search for valleys (10 atoms, 7 bands, 173 irreducible k-points): 2 s on 4 vCPUs (AMD EPYC).", "Together these used 2.1 vCPU-hours."]}}